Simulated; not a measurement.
{"material": "amorphous SiO₂/largely crystalline HfO₂ with an oxide layer of 50% Lu and 50% Sr", "family": "dipole layers between amorphous silica and largely crystalline hafnia", "design": {"dopant": "Sr", "codopant": "Lu", "share": 50}, "added_cations_1e14_per_cm2": {"Lu": 3.63, "Sr": 3.63}, "method": "Learned potentials made this structure. NEP89 quenched the two films, and PET-MAD relaxed them, and then, with every mass set to 25 u, melted the middle of the stack at 5000 K, held it at 3200 K for 4.5 ps, cooled it to 1400 K in 9 ps and then to 100 K, and relaxed it. r²SCAN at 500 eV (PAW, Γ point, dipole correction) then relaxed it for up to 12 steps, towards 0.12 eV/Å. Atoms tagged 0 stayed where the potentials put them, and those tagged 2 moved as one body. The undoped stacks' and crystalline oxides' values were calculated beforehand in the DFT code, with the same PAW files. A threshold shift is the vacuum step of a blank, which is the same stack with a layer of HfO₂, less this stack's.", "check_against_measurements": "This method missed its check: for six elements, differences between mean shifts were 0.32 V off, where 0.25 was allowed and predicting no change gives 0.44. That supports a large change's direction, and not its size. The other quantities are unchecked. No measured shift was compared for Lu. Measured with Sr alone, in other stacks: the most negative of five caps of unknown dose (Kirsch et al., Applied Physics Letters, 2008), whose shifts were 0.25 to 0.6 V in size (Sivasubramani et al., VLSI Symposium 2007).", "limits": "There is no silicon channel, gate metal or fixed charge, and the layer was put at the interface by hand. The potentials have no explicit long-range electrostatics. PET-MAD's energies favour large dipoles more than r²SCAN's do, so it probably exaggerates differences between layers. The slab's free faces can set its gap. The melt's height is fixed by an assumed volume for each oxide, which the added thickness mostly repeats.", "note": "This is one small glass. Its step scatters from glass to glass by 0.6 to 1.2 V, depending on the layer, so only the mean of many is a prediction. A state's shares are as the DFT code divides it among the atoms, and another division would give other shares.", "zero_of_the_shifts": "The blank only adds HfO₂ to HfO₂, which should shift nothing, yet its vacuum step lies 0.26 ± 0.05 V from that of the stack with no layer, for an unknown cause. So the zero of these shifts is unsure by about that much, and those from the blank were mostly more negative than the measured ones.", "threshold_shift_of_all_cells_V": {"mean": -0.801, "standard_error": 0.08, "cells": 128, "mean_from_the_stack_with_no_layer": -0.537}, "r2SCAN": {"vacuum_step_hafnia_less_silica_eV": -1.208, "slab_gap_eV": 4.277, "highest_filled_state_shares": {"O": 0.84, "Si": 0.01, "Hf": 0.01, "Lu": 0.13, "Sr": 0.0}, "lowest_empty_state_shares": {"O": 0.56, "Si": 0.01, "Hf": 0.32, "Lu": 0.05, "Sr": 0.06}, "threshold_shift_V": -0.286, "largest_force_left_eV_per_angstrom": 0.374, "dopants": {"Lu": {"effective_coordination_number": 5.07, "oxygen_bond_angstrom": 2.181, "share_of_its_oxygens_on_Si": 0.47, "share_of_its_oxygens_on_Hf": 0.58}, "Sr": {"effective_coordination_number": 5.48, "oxygen_bond_angstrom": 2.575, "share_of_its_oxygens_on_Si": 0.56, "share_of_its_oxygens_on_Hf": 0.61}}, "Si_O_Si_bridges": 41, "oxygens_on_one_Si": 15, "O_O_bonds": 0}, "HSE06_on_that_structure": {"vacuum_step_hafnia_less_silica_eV": -1.374, "slab_gap_eV": 5.338}, "structure_from_the_learned_potentials": {"cell_angstrom": [10.5, 10.5, 29.0], "elements": "O Si Si O O Si Si O O Si O O Si O O O O O Si O O O O O O O O O Si O O Si O O O Si Si O O O Si O O O Si O O Si O O Si Si Si O Si O O O O Si O O Si Si Si O Si Si O O O O Hf Hf O Hf Hf O O O Hf Hf O O O O O O O O O O Hf O O O Hf Hf Hf O O O O O O Hf O Hf O O O O O O O O O Hf Hf Hf O O O Hf O O O Hf O O Hf Hf Hf O O Hf O O Hf O O Hf O Hf O O Lu Lu Sr O O O O Sr Sr Sr Lu O O O Lu O", "tags": "100010111110100100110000101010101110111100001000010111000110101000100110121112112212122212122221121221112221121211222221211111121211212222111122111111111111111111", "positions_angstrom": [[10.201, 9.974, 14.577], [2.773, 7.508, 6.058], [5.548, 6.995, 6.862], [3.584, 1.217, 7.803], [2.334, 0.968, 10.046], [3.217, 6.475, 8.568], [0.666, 6.383, 9.806], [8.62, 9.783, 12.297], [4.512, 10.233, 9.939], [4.652, 9.356, 11.323], [8.253, 2.43, 9.351], [2.497, 7.604, 7.657], [0.895, 1.154, 10.745], [8.548, 8.969, 5.9], [0.393, 4.509, 6.636], [8.874, 7.697, 14.058], [6.854, 7.806, 7.374], [10.115, 5.268, 8.999], [3.766, 1.094, 9.396], [5.497, 5.833, 12.745], [9.142, 8.653, 8.47], [6.147, 5.694, 6.1], [2.276, 0.732, 5.67], [8.913, 0.657, 7.437], [2.332, 6.484, 9.924], [10.33, 0.14, 5.293], [1.739, 8.328, 15.076], [8.212, 4.478, 7.344], [6.057, 0.626, 17.785], [4.796, 1.503, 5.52], [8.69, 3.868, 11.883], [2.027, 4.667, 6.59], [4.598, 7.734, 11.018], [7.442, 1.598, 11.721], [4.528, 2.462, 9.864], [0.05, 9.358, 8.891], [5.267, 3.876, 9.588], [3.76, 9.761, 12.595], [6.173, 9.719, 11.864], [3.018, 6.041, 12.424], [6.69, 4.342, 6.801], [7.545, 0.778, 5.176], [4.416, 7.71, 5.906], [2.776, 3.269, 6.18], [7.503, 0.01, 11.338], [5.593, 3.934, 7.943], [2.401, 5.958, 5.622], [9.656, 5.201, 7.452], [9.346, 6.672, 6.841], [6.081, 9.357, 17.818], [8.824, 0.057, 5.905], [1.47, 6.616, 12.499], [8.856, 9.33, 13.864], [0.511, 7.973, 9.642], [1.202, 10.078, 5.998], [2.55, 5.073, 8.078], [4.798, 6.534, 8.222], [0.477, 5.851, 11.354], [4.456, 5.124, 10.304], [6.364, 1.635, 5.934], [6.589, 3.907, 10.507], [6.475, 1.238, 7.516], [7.837, 2.945, 10.864], [3.366, 1.736, 6.287], [7.773, 1.135, 8.499], [0.888, 9.844, 7.588], [4.455, 6.194, 11.591], [8.456, 7.984, 7.166], [6.737, 3.186, 5.688], [0.412, 2.661, 10.544], [7.527, 0.01, 9.701], [1.851, 8.677, 5.404], [4.526, 3.471, 19.594], [4.513, 2.152, 23.398], [3.227, 10.43, 15.651], [8.058, 3.185, 19.75], [2.549, 5.84, 18.464], [2.762, 1.004, 23.822], [7.789, 0.571, 17.912], [8.782, 2.429, 16.033], [2.76, 10.07, 22.294], [6.265, 10.068, 22.292], [0.964, 4.425, 18.194], [4.512, 3.405, 21.816], [2.335, 6.395, 16.59], [6.265, 8.695, 23.763], [9.763, 8.694, 23.774], [8.024, 8.657, 21.811], [4.419, 0.502, 18.307], [2.76, 6.256, 23.823], [6.35, 9.893, 20.198], [4.513, 0.68, 22.007], [9.76, 4.814, 22.299], [8.012, 5.933, 22.003], [6.264, 1.003, 23.821], [2.602, 2.227, 19.047], [8.08, 9.228, 19.046], [4.512, 7.403, 23.394], [0.336, 3.355, 16.079], [1.004, 8.657, 21.811], [8.015, 3.407, 21.814], [9.763, 9.77, 20.109], [8.023, 7.288, 18.734], [9.75, 2.13, 19.524], [1.012, 0.684, 22.005], [2.759, 4.816, 22.301], [4.511, 5.93, 22.008], [0.935, 3.144, 19.742], [6.23, 4.37, 20.21], [6.264, 3.445, 23.769], [2.728, 9.825, 20.233], [8.015, 0.684, 22.002], [2.768, 4.602, 20.192], [1.914, 9.676, 17.822], [1.011, 3.405, 21.818], [2.758, 8.696, 23.762], [6.262, 6.255, 23.821], [8.015, 2.15, 23.396], [6.262, 4.817, 22.298], [2.542, 1.182, 17.145], [4.514, 8.655, 21.811], [6.194, 2.282, 18.673], [3.835, 7.633, 18.577], [3.044, 8.438, 16.479], [4.322, 4.772, 18.113], [0.489, 1.333, 16.836], [9.639, 4.602, 20.177], [8.014, 7.403, 23.394], [5.921, 1.382, 16.31], [9.758, 3.442, 23.772], [9.265, 0.297, 16.343], [1.002, 9.015, 19.487], [1.009, 7.404, 23.395], [0.921, 7.081, 19.047], [9.759, 6.251, 23.823], [9.763, 10.065, 22.296], [9.762, 1.0, 23.823], [1.01, 5.931, 22.007], [4.54, 9.314, 19.513], [7.97, 4.266, 18.067], [9.538, 9.193, 17.493], [7.044, 3.111, 16.645], [2.762, 3.445, 23.774], [1.012, 2.15, 23.4], [0.998, 0.894, 12.32], [2.37, 2.939, 16.197], [1.8, 9.905, 13.547], [9.591, 5.833, 18.406], [6.033, 6.624, 17.482], [0.9, 5.76, 13.763], [1.248, 8.166, 12.477], [9.92, 5.332, 16.276], [0.279, 3.124, 14.223], [3.93, 5.382, 14.849], [5.417, 9.956, 14.558], [7.642, 5.471, 13.555], [0.118, 7.044, 15.222], [6.364, 4.586, 15.573], [4.698, 7.723, 15.653], [7.807, 10.027, 14.922], [0.233, 3.741, 12.272], [10.444, 0.046, 9.961]]}, "structure_after_r2SCAN": {"cell_angstrom": [10.5, 10.5, 29.0], "elements": "O Si Si O O Si Si O O Si O O Si O O O O O Si O O O O O O O O O Si O O Si O O O Si Si O O O Si O O O Si O O Si O O Si Si Si O Si O O O O Si O O Si Si Si O Si Si O O O O Hf Hf O Hf Hf O O O Hf Hf O O O O O O O O O O Hf O O O Hf Hf Hf O O O O O O Hf O Hf O O O O O O O O O Hf Hf Hf O O O Hf O O O Hf O O Hf Hf Hf O O Hf O O Hf O O Hf O Hf O O Lu Lu Sr O O O O Sr Sr Sr Lu O O O Lu O", "tags": "100010111110100100110000101010101110111100001000010111000110101000100110121112112212122212122221121221112221121211222221211111121211212222111122111111111111111111", "positions_angstrom": [[10.08, 9.99, 14.507], [2.773, 7.508, 6.058], [5.548, 6.995, 6.862], [3.584, 1.217, 7.803], [2.329, 0.905, 10.059], [3.217, 6.475, 8.568], [0.66, 6.377, 9.78], [8.613, 9.74, 12.208], [4.543, 10.277, 9.884], [4.65, 9.389, 11.251], [8.242, 2.448, 9.308], [2.497, 7.604, 7.657], [0.875, 1.194, 10.68], [8.548, 8.969, 5.9], [0.393, 4.509, 6.636], [8.944, 7.616, 13.906], [6.854, 7.806, 7.374], [10.115, 5.268, 8.999], [3.744, 1.112, 9.389], [5.585, 5.908, 12.634], [9.142, 8.653, 8.47], [6.147, 5.694, 6.1], [2.276, 0.732, 5.67], [8.913, 0.657, 7.437], [2.324, 6.493, 9.91], [10.33, 0.14, 5.293], [1.671, 8.317, 14.91], [8.212, 4.478, 7.344], [5.574, 0.623, 17.557], [4.796, 1.503, 5.52], [8.725, 3.926, 11.733], [2.027, 4.667, 6.59], [4.646, 7.785, 10.896], [7.499, 1.614, 11.705], [4.427, 2.51, 9.863], [0.05, 9.358, 8.891], [5.237, 3.88, 9.572], [3.691, 9.75, 12.485], [6.138, 9.791, 11.859], [3.098, 6.116, 12.319], [6.69, 4.342, 6.801], [7.545, 0.778, 5.176], [4.416, 7.71, 5.906], [2.776, 3.269, 6.18], [7.494, 0.028, 11.317], [5.593, 3.934, 7.943], [2.401, 5.958, 5.622], [9.656, 5.201, 7.452], [9.346, 6.672, 6.841], [4.863, 9.546, 17.343], [8.824, 0.057, 5.905], [1.529, 6.59, 12.4], [8.82, 9.232, 13.757], [0.507, 7.966, 9.621], [1.202, 10.078, 5.998], [2.55, 5.073, 8.078], [4.798, 6.534, 8.222], [0.495, 5.817, 11.314], [4.464, 5.166, 10.247], [6.364, 1.635, 5.934], [6.531, 3.848, 10.518], [6.475, 1.238, 7.516], [7.839, 2.959, 10.816], [3.366, 1.736, 6.287], [7.773, 1.135, 8.499], [0.888, 9.844, 7.588], [4.536, 6.26, 11.505], [8.456, 7.984, 7.166], [6.737, 3.186, 5.688], [0.406, 2.678, 10.354], [7.517, 0.014, 9.685], [1.851, 8.677, 5.404], [3.91, 3.179, 19.334], [3.944, 2.03, 23.148], [2.971, 10.446, 15.394], [7.524, 3.246, 19.49], [2.146, 5.744, 18.27], [2.193, 0.881, 23.572], [7.19, -0.024, 17.63], [8.486, 2.222, 16.044], [2.191, 9.947, 22.045], [5.696, 9.946, 22.043], [0.495, 4.348, 17.937], [3.944, 3.282, 21.566], [2.033, 6.358, 16.409], [5.696, 8.573, 23.513], [9.194, 8.572, 23.524], [7.455, 8.534, 21.561], [4.082, 1.056, 18.346], [2.192, 6.134, 23.573], [5.744, 9.7, 19.863], [3.944, 0.558, 21.757], [9.191, 4.692, 22.049], [7.443, 5.81, 21.753], [5.695, 0.881, 23.571], [1.96, 2.114, 18.826], [7.612, 9.129, 19.124], [3.943, 7.28, 23.145], [-0.039, 3.273, 15.947], [0.436, 8.534, 21.561], [7.446, 3.284, 21.564], [9.283, 9.734, 19.964], [7.638, 7.305, 18.46], [9.159, 2.097, 19.189], [0.443, 0.561, 21.756], [2.19, 4.693, 22.051], [3.942, 5.808, 21.758], [0.354, 3.062, 19.495], [5.641, 4.213, 19.938], [5.695, 3.322, 23.519], [2.111, 9.807, 20.029], [7.446, 0.561, 21.753], [2.251, 4.444, 19.946], [1.944, 9.577, 17.694], [0.443, 3.283, 21.569], [2.19, 8.573, 23.513], [5.694, 6.132, 23.572], [7.446, 2.028, 23.147], [5.694, 4.694, 22.048], [2.232, 1.159, 16.877], [3.945, 8.533, 21.561], [6.177, 2.155, 18.342], [3.482, 7.425, 18.483], [2.992, 8.36, 16.306], [3.798, 4.492, 17.864], [0.221, 1.208, 16.674], [9.152, 4.577, 19.924], [7.445, 7.28, 23.144], [5.566, 1.353, 16.063], [9.189, 3.32, 23.523], [9.002, 0.145, 16.257], [0.473, 8.973, 19.089], [0.44, 7.281, 23.146], [0.516, 7.017, 18.802], [9.19, 6.128, 23.574], [9.194, 9.942, 22.047], [9.194, 0.877, 23.574], [0.441, 5.809, 21.758], [3.848, 9.301, 19.192], [7.481, 4.386, 17.805], [9.569, 9.202, 17.533], [6.732, 3.022, 16.412], [2.194, 3.323, 23.524], [0.443, 2.027, 23.151], [0.956, 1.099, 12.295], [1.984, 2.887, 15.914], [1.724, 9.917, 13.457], [9.205, 5.791, 18.115], [5.658, 6.226, 17.494], [1.086, 5.641, 13.665], [1.207, 8.125, 12.388], [9.558, 5.297, 16.023], [-0.343, 3.243, 14.104], [3.768, 5.302, 14.636], [5.288, 9.85, 14.471], [7.668, 5.398, 13.553], [0.173, 6.886, 15.076], [6.07, 4.479, 15.338], [4.563, 7.468, 15.526], [7.681, 9.814, 14.8], [0.254, 3.67, 12.172], [10.434, 0.033, 9.975]]}, "run_times": ["melt and quench of 2 cells with the learned potential PET-MAD, 64 runs (162 atoms): 1,963 to 6,374 s each on 4 vCPUs (AMD EPYC, Intel Xeon).", "r²SCAN relaxation, 128 runs (162 atoms): 132 to 959 s each on 16 vCPUs (AMD EPYC, Intel Xeon).", "HSE06 single point, 4 runs (162 atoms): 443 to 1,154 s each on 16 vCPUs (AMD EPYC, Intel Xeon)."]}